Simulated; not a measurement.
{"formula": "MnInMoF6", "space_group": "P-31c", "property": "lattice thermal conductivity", "of": {"temperature_K": 600}, "method": {"name": "the phonons' Boltzmann equation with three-phonon, four-phonon and isotope scattering but none by spins, and wave-like tunnelling between branches, on forces from r²SCAN+U", "program": "The DFT code, phono3py 4.13 and FourPhonon 1.3, with our own scripts for the force constants", "known_error": "In our tests near 300 K, some in PBEsol, crystals that were too anharmonic for this method or had imaginary modes came out at 0.3 to 4 times the measured value."}, "notes": ["The crystal is taken as perfectly ordered, and any mixing of its elements on one kind of site, as in a solid solution, would usually lower the conductivity, and greatly if their masses differ widely.", "The forces are those of the ferromagnetic state that was calculated, at 0 K. Heat that the spins carry is left out, and so is their scattering of phonons. That scattering would lower the lattice's part, above all where the spins are disordered. In our test at 300 K, MnF₂, MnO and MnTe, and NiO and Fe₂O₃ with a U, came out at 0.7 to 1.4 times their measured conductivities, but Cr₂O₃ at 3.4 times.", "Wavevectors q are in the reciprocal axes of the conventional cell.", "The remaining notes are on the crystal's structure and ground state.", "The gap in r²SCAN+U may be too narrow, but a U on Mo or W can also open a gap in a crystal that is really a metal.", "r²SCAN+U can choose the wrong magnetic order, or give one to a crystal that really has none."], "caution": "Some of these results are doubtful; see the notes after them.", "structure": {"cell": {"a": 5.67, "c": 11.472}, "sites": [["Mn", "2c", "1/3", "2/3", 0.25], ["In", "2b", 0, 0, 0], ["Mo", "2d", "2/3", "1/3", 0.25], ["F", "12i", 0.0079, 0.3717, 0.6551]], "relaxed_in": "r²SCAN+U (U = 1.7 eV on Mn and 2.7 eV on Mo)", "starting_structure": "a calculated one from the Alexandria database"}, "values": {"conductivity_W_per_m_K": null}, "ground_state": {"method": "r²SCAN+U", "program": "dft", "energy_above_hull_meV_per_atom": 65, "magnetic_order": "ferromagnetic", "kind_of_order_is_decided_in_this_method": false}, "notes_on_the_results": {"notes": ["The conductivity isn't settled, since in displacements as large as thermal motion's at 600 K the cubic forces are 31.2% of the harmonic ones, and we trust force constants of the lattice at rest only up to 30%. The fitted force constants give no imaginary phonon.", "Its phonons' widths are on average 20.7% of their frequencies, counting none as over 100%, where we trust this perturbation theory only up to 8%. Without four-phonon scattering, whose calculated rates are unsure once they are so high, the mean width would be 8.2%. The solution itself came to 0.63 W/(m K), as a mean over directions. That and the figures below may be far off, and count as no values. In our tests, crystals that were too anharmonic mostly came out at 0.4 to 0.9 times their measured conductivities, but CuI at 4 times. The force constants were fitted to the forces in 78 randomly displaced supercells, with Born charges found by perturbation theory with PBEsol+U, on the crystal as relaxed in that, with a U of 3.9 eV on Mn and 4.38 eV on Mo.", "By direction, the solution came to 0.75 W/(m K) in the plane of a and b, and 0.39 along c.", "The heat capacity is 2.26 MJ/(m³ K). In displacements as large as classical thermal motion's, the cubic forces are 31% of the harmonic ones. The strongest bonds set that figure, which says little of a loosely held atom. Over all the modes, most of which carry little heat, the phonons' widths are on average 20.7% of their frequencies, and would be 8.2% without four-phonon scattering. Four-phonon collisions make 44% of the scattering of those that carry the heat.", "Half of the heat is carried by phonons below 43 cm⁻¹, and nine tenths below 250, in a spectrum that reaches 495 and whose widest gap runs from 367 to 397. Half is carried by free paths of over 0.67 nm, in modes that hold 4.3% of the heat capacity. Half is carried by phonons that are faster than 1.4 km/s, and half by those that live longer than 0.45 ps. These medians follow whichever modes still carry the heat, so more scattering can raise them.", "By frequency, in steps of 50 cm⁻¹ from zero, the shares of the heat are 52, 15, 10, 9, 4, 2, 1, 0 and 5%, with 3% above 450. By branch, counted from the lowest at each wavevector, the first 6 carry 9, 19, 14, 7, 2 and 1%, and the other 48 together 48%.", "These are the 8 modes with the largest shares of the heat on this mesh of 405 wavevectors, each with its number of equivalent wavevectors, its frequency, speed and lifetime, and their joint share: branch 2 at q = (1/9, 0, 1/5), ×12, 15 cm⁻¹, 1.8 km/s, 5.2 ps, 5.1%; branch 3 at q = (1/9, 0, 0), ×6, 30 cm⁻¹, 3.8 km/s, 1.6 ps, 4.4%; branch 2 at q = (1/9, 0, 0), ×6, 14 cm⁻¹, 1.8 km/s, 5.2 ps, 3.1%; branch 4 at q = (1/9, 0, 1/5), ×12, 33 cm⁻¹, 3.4 km/s, 0.80 ps, 2.7%; branch 1 at q = (1/9, 0, 1/5), ×12, 14 cm⁻¹, 1.4 km/s, 3.7 ps, 2.1%; branch 2 at q = (2/9, −1/9, 1/5), ×6, 21 cm⁻¹, 1.6 km/s, 4.7 ps, 1.4%; branch 1 at q = (1/9, 0, 2/5), ×12, 19 cm⁻¹, 1.4 km/s, 2.9 ps, 1.4%; branch 2 at q = (1/9, 1/9, 0), ×6, 22 cm⁻¹, 1.7 km/s, 3.5 ps, 1.3%. The modes nearest Γ also stand for the longer waves that the mesh misses, so their shares, and those of the lowest frequencies, depend on the mesh. The four-phonon rates are sampled at random, so the lifetime and share of a mode that is scattered mostly that way can be far off.", "It would be 32% higher without four-phonon scattering, the same with one isotope of each element, and the same by relaxation times. Tunnelling between modes gives 68% of it, or 0.43 W/(m K), which is left out of the shares of the heat above. Our own correction for the longest sound waves, which phono3py's mesh samples poorly, gives 3% of the conductivity. In grains of 100 nm, whose walls scatter every phonon, it is 0.63 W/(m K), or 100% as much. That includes 0.43 W/(m K) of tunnelling, which was calculated again with the walls' scattering added to the modes' widths. Of the heat in those grains, tunnelling aside, half is carried below 46 cm⁻¹ and nine tenths below 252, and the lowest three branches carry 41%. With tunnelling, the conductivity within such a grain is 0.75 W/(m K) along a, 0.75 along b and 0.39 along c. Tunnelling isn't calculated again for the mean values without four-phonon scattering and with one isotope of each element, but is held at 0.43 W/(m K).", "By the fitted force constants, the lowest optical mode at Γ is 36 cm⁻¹, moving the atoms mostly perpendicular to c, with 44% of its kinetic energy on F, 36% on Mo and 20% on Mn; and the lowest mode of the waves that double the cell, at A, is 22 cm⁻¹, moving the atoms mostly perpendicular to c, with 31% of its kinetic energy on F, 28% on In, 26% on Mo and 15% on Mn. Under 40 cm⁻¹ the fit can be off by tens of cm⁻¹, and can hide a weak instability. A mode can be low because its atoms are heavy, so these shares needn't show which atom is held most loosely.", "At 600 K its phonons are strongly damped. Heat then also shifts their frequencies, which is left out, and can change the value by a third or more.", "A separate calculation of its harmonic spectrum, by frozen waves, found no imaginary mode at its own wavevectors.", "The remaining notes are on the crystal's structure and ground state.", "The lowest calculated mixture of competing phases rests on the fitted energy of Mo, with which that metal's compounds are usually off by 0.1 eV for each of its atoms, and seldom by over 0.3. Alloys and other metal-rich compounds of Mo are left out in r²SCAN+U, and one of them might lower the mixture.", "The magnetic order is undecided, since the lowest states are too close to rank with confidence.", "The gap depends on the order: in r²SCAN+U and on the same k-points, another state, with opposed spins and no net moment, has a gap that is 0.28 eV wider."]}, "run_times": {"this_property": ["Drawing of randomly displaced supercells: 1 s on 4 vCPUs (AMD EPYC).", "r²SCAN+U single point, 82 runs (spin-polarised): from 8 s (54 atoms, 3 k-points) to 99 s (90 atoms, 6 k-points) on 16 vCPUs, summing to 47 min.", "PBEsol+U single point (18 atoms, 32 k-points, spin-polarised): 18 s on 4 vCPUs (Intel Xeon).", "PBEsol+U relaxation (18 atoms, 32 k-points, spin-polarised, 7 steps): 53 s on 4 vCPUs (Intel Xeon).", "PBEsol+U relaxation (18 atoms, 150 k-points, spin-polarised, 2 steps): 11 s on 16 vCPUs (Intel Xeon).", "PBEsol+U single point with band energies, 3 runs (18 atoms, 150 k-points, spin-polarised): from 8 s (bands at 21 k-points) to 15 s (bands at 37 k-points) on 16 vCPUs, summing to 37 s.", "PBEsol+U DFPT permittivity and Born charges with their ground state (18 atoms, 32 k-points, further k-points of its own for the field's response, spin-polarised): 24 s on 16 vCPUs (AMD EPYC).", "phono3py and FourPhonon, phonon Boltzmann transport with three-phonon scattering and randomly sampled four-phonon processes, after a fit of force constants to given forces (18 atoms, 405 three-phonon q-points): 3.1 min on 16 vCPUs (AMD EPYC).", "Together these used 14 vCPU-hours."]}}